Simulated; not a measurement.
{"formula": "Fe3RhPt12", "space_group": "P4/mmm", "property": "magnetic ground state among collinear orders", "method": {"name": "r²SCAN", "program": "dft", "known_error": "On metals of V to Ni other than oxides and halides in our tests, it told rightly whether a magnet has a net moment or is an antiferromagnet in 82 of 96, made strong magnets' net moments 14% too large on average, and gave moments to 13 of 22 that have no magnetic order. Its competing phases and elements may have used any of our builds. Put on one zero, their energies agreed within 0.13 meV per atom in nine of ten, but about one magnetic run in fifty ended in another state."}, "notes": ["The moments are spins alone, and a site's is that within a sphere whose radius is about 0.4 of its atom's shortest bond.", "A label such as Fe1 counts that element's sites, in the structure's order.", "The values with spin–orbit coupling rest on a further run, with no atom moved and the spins started along c. All the others leave it out.", "Moments that are too large can reverse the polarisation's sign, as they do in iron.", "r²SCAN puts the magnetic metals Cr, Fe and Co too low in energy beside many of their compounds, so one that has been made can seem unstable, most of all where that element is among its competing phases.", "In our tests r²SCAN made most magnetic metals' net moments too large, a few by over half. A weak moment can be several times too large, and even a large one may not be real."], "caution": "Some of these results are doubtful; see the notes after them.", "structure": {"cell": {"a": 3.888, "c": 15.571}, "sites": [["Fe", "1a", 0, 0, 0], ["Fe", "2g", 0, 0, 0.2504], ["Rh", "1b", 0, 0, 0.5], ["Pt", "1c", 0.5, 0.5, 0], ["Pt", "1d", 0.5, 0.5, 0.5], ["Pt", "2h", 0.5, 0.5, 0.2484], ["Pt", "4i", 0, 0.5, 0.1243], ["Pt", "4i", 0, 0.5, 0.3723]], "relaxed_in": "r²SCAN", "starting_structure": "a calculated one from the Alexandria database"}, "values": {"magnetic_order": "ferrimagnetic", "kind_of_order_is_decided_in_this_method": false, "net_moment_μB_per_formula_unit": 1.03, "magnetisation_T": 0.051, "site_moments_μB": {"Fe1": [3.6, -3.6], "Fe2": [3.55, -3.55], "Rh": [0.55, 0.42], "Pt2": 0.11, "Pt5": [0.17, 0.1, 0.06]}, "spin_polarisation_at_fermi_level_percent": -4, "with_spin_orbit": {"sizes_of_spin_moments_μB": {"Fe": 3.55, "Rh": 0.29, "Pt": {"from": 0.0, "to": 0.11}}, "net_spin_moment_μB_per_formula_unit": 0.6}, "without_it_on_the_same_k_points": {"sizes_of_spin_moments_μB": {"Fe": 3.57, "Rh": {"from": 0.37, "to": 0.52}, "Pt": {"from": 0.0, "to": 0.17}}, "net_spin_moment_μB_per_formula_unit": 0.97}, "list_of_orders": [{"order": "spins opposed in none of the Fe1–Fe1 pairs at 3.90 Å, all of the Fe1–Fe2 pairs at 3.91 Å and none of the Fe2–Fe2 pairs at 7.74 Å", "energy_meV_per_magnetic_atom": -4.0}, {"order": "parallel spins", "energy_meV_per_magnetic_atom": 0}, {"order": "spins opposed in half of the Fe1–Fe1 pairs at 3.90 Å, none of the Fe1–Fe2 pairs at 3.91 Å and none of the Fe2–Fe2 pairs at 7.74 Å", "energy_meV_per_magnetic_atom": 0.8}, {"order": "the ground state's order (spins opposed in half of the Fe1–Fe1 pairs at 3.90 Å, all of the Fe1–Fe2 pairs at 3.91 Å and none of the Fe2–Fe2 pairs at 7.74 Å)", "energy_meV_per_magnetic_atom": 1.0}, {"order": "spins opposed in all of the Fe1–Fe1 pairs at 3.90 Å, none of the Fe1–Fe2 pairs at 3.91 Å and none of the Fe2–Fe2 pairs at 7.74 Å", "energy_meV_per_magnetic_atom": 11.2}]}, "ground_state": {"method": "r²SCAN", "program": "dft", "energy_above_hull_meV_per_atom": 12}, "notes_on_the_results": {"notes": ["By their coarse meshes of k-points, the list's energies can be several meV off.", "The polarisation is averaged over about 0.1 eV, and is negative since it favours the minority spin.", "The magnetic order is undecided, since the lowest states are too close to rank with confidence. One of them has a net moment of 3.1 μB per formula unit, and the values are for another. Spins are opposed in half of the Fe1–Fe1 pairs at 3.89 Å and in half of the Fe2–Fe2 pairs at 3.89 Å.", "This is the lowest state found from 17 collinear starts. The list's distances and energies, per Fe, are from rougher runs with fewer k-points, on the structure relaxed from parallel spins. With the two compared states relaxed and with the full k-points, this state lies 7.3 meV per Fe below parallel spins. The order that is lowest in the list ends 1.5 meV per Fe above this one. The list leaves out further states, from +5.5 up.", "In its magnetic order, a distortion shifts atoms by up to 0.02 Å, which is averaged out in the structure that is given."]}}